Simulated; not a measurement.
{"formula": "VNiRhPt", "space_group": "I-4m2", "property": "orbital make-up of the electronic states", "method": {"name": "r²SCAN, with Löwdin's projections of the states", "program": "our DFT code", "known_error": "In our tests on 61 crystals, our DFT code and VASP agreed within 0.05 eV on a centre and 1 point on a share nine times in ten, but another choice of orbitals often changes a share by 10 to 60% of itself, and typically moves a centre by 0.1 eV, or by 0.3 for an early metal's d and 0.7 for a metal's p."}, "notes": ["Our DFT code projects the states on free atoms' orbitals, made orthogonal by Löwdin's method, and our own script averages over energy, so counts and shares are approximate.", "A shell's centre is the mean energy of the middle 80% of its filled states, over all its element's atoms, and its marks are the means around their 10% and 90% points. Its count includes its share of the bonds, so a formally empty shell has one too.", "Energies are from the Fermi level, and states are counted down to −12 eV, or −17 for V 3d. A shell may have gaps between its marks, so its centre is a mean and needn't be a level. Weight in a distant band can pull a mark far out, and the centre too.", "Densities of states are of both spins, and are converged to about 5%, except beside narrow peaks and in dips. Those at the Fermi level are averaged over about 0.1 eV, so beside a steep edge they take in its tail.", "The rest of the states lies in shells that aren't named, such as most elements' outer s, or in no orbital, as between the atoms. Most metals' empty p shells aren't projected on, so their neighbours' counts and shares take in part of that weight.", "These states are calculated without spin–orbit coupling, which would split Pt 5d."], "caution": "The crystal's structure or ground state is in some doubt; see the notes after the results.", "values": {"filled_shells": {"V 3d": {"electrons_per_atom": 3.8, "centre_eV": -2.38, "lower_mark_eV": -5.4, "upper_mark_eV": -0.5}, "Ni 3d": {"electrons_per_atom": 8.8, "centre_eV": -1.85, "lower_mark_eV": -4.1, "upper_mark_eV": -0.5}, "Rh 4d": {"electrons_per_atom": 8.3, "centre_eV": -3.05, "lower_mark_eV": -5.6, "upper_mark_eV": -0.9}, "Pt 5d": {"electrons_per_atom": 8.9, "centre_eV": -4.26, "lower_mark_eV": -5.8, "upper_mark_eV": -1.5}}, "states_at_the_fermi_level_per_eV_per_atom": 0.82, "mean_states_per_eV_per_atom_in_ranges_from_the_fermi_level": {"−1.5 to 0 eV": 1.37, "−0.3 to 0 eV": 0.87, "0 to 0.3 eV": 0.72, "0 to 1.5 eV": 1.07}, "shares_at_the_fermi_level_percent": {"Ni 3d": 40, "V 3d": 20, "Rh 4d": 19, "Pt 5d": 12, "the rest": 10}, "states_at_the_fermi_level_per_eV_per_atom_of_its_element": {"V 3d": 0.64, "Ni 3d": 1.3, "Rh 4d": 0.61, "Pt 5d": 0.4}}, "structure": {"cell": {"a": 3.808, "c": 7.228}, "sites": [["V", "2a", 0, 0, 0], ["Ni", "2b", 0, 0, 0.5], ["Rh", "2c", 0, 0.5, 0.25], ["Pt", "2d", 0, 0.5, 0.75]], "relaxed_in": "r²SCAN", "starting_structure": "a calculated one from the Alexandria database"}, "ground_state": {"method": "r²SCAN", "program": "our DFT code", "energy_above_hull_meV_per_atom": 5, "magnetic_order": "antiferromagnetic"}, "notes_on_the_results": {"notes": ["Within 1.5 eV of the Fermi level the density of states, per eV and atom and averaged over about 0.1 eV, is highest (1.99) at the lower end of that range. Within 1.5 eV of the Fermi level it is lowest (0.66) at +0.30 eV.", "The remaining notes are on the crystal's structure and ground state.", "DFT often gives a metal weak moments that the real one lacks, so this one's may not be real."]}, "run_times": {"this_property": ["Our DFT code, r²SCAN single point with density of states (8 atoms, 448 k-points, 2,700-point k-mesh for the density of states, spin-polarised): 58 s on 16 vCPUs (AMD EPYC)."]}}